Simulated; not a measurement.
{"formula": "Y4NiIr2", "space_group": "R-3m", "property": "orbital make-up of the electronic states", "method": {"name": "r²SCAN, with Löwdin's projections of the states", "program": "our DFT code", "known_error": "In our tests on 61 crystals, our DFT code and VASP agreed within 0.05 eV on a centre and 1 point on a share nine times in ten, but another choice of orbitals often changes a share by 10 to 60% of itself, and typically moves a centre by 0.1 eV, or by 0.3 for an early metal's d and 0.7 for a metal's p."}, "notes": ["Our DFT code projects the states on free atoms' orbitals, made orthogonal by Löwdin's method, and our own script averages over energy, so counts and shares are approximate.", "A shell's centre is the mean energy of the middle 80% of its filled states, over all its element's atoms, and its marks are the means around their 10% and 90% points. Its count includes its share of the bonds, so a formally empty shell has one too.", "Energies are from the Fermi level, and states are counted down to −12 eV, or −17 for Y 4d. A shell may have gaps between its marks, so its centre is a mean and needn't be a level. Weight in a distant band can pull a mark far out, and the centre too.", "Densities of states are of both spins, and are converged to about 5%, except beside narrow peaks and in dips. Those at the Fermi level are averaged over about 0.1 eV, so beside a steep edge they take in its tail.", "The rest of the states lies in shells that aren't named, such as most elements' outer s, or in no orbital, as between the atoms. Most metals' empty p shells aren't projected on, so their neighbours' counts and shares take in part of that weight.", "The d shell of Y is wide enough to take in part of the neighbours' states, so its weight in the filled states and at the Fermi level can be too high.", "These states are calculated without spin–orbit coupling, which would split Ir 5d."], "values": {"filled_shells": {"Y 4d": {"electrons_per_atom": 2.1, "centre_eV": -2.36, "lower_mark_eV": -4.0, "upper_mark_eV": -0.5}, "Ni 3d": {"electrons_per_atom": 8.9, "centre_eV": -1.69, "lower_mark_eV": -2.7, "upper_mark_eV": -1.2}, "Ir 5d": {"electrons_per_atom": 8.1, "centre_eV": -2.72, "lower_mark_eV": -3.3, "upper_mark_eV": -1.7}}, "states_at_the_fermi_level_per_eV_per_atom": 0.48, "mean_states_per_eV_per_atom_in_ranges_from_the_fermi_level": {"−1.5 to 0 eV": 0.67, "−0.3 to 0 eV": 0.47, "0 to 0.3 eV": 0.53, "0 to 1.5 eV": 0.68}, "shares_at_the_fermi_level_percent": {"Y 4d": 54, "Ir 5d": 10, "Ni 3d": 7, "the rest": 30}, "states_at_the_fermi_level_per_eV_per_atom_of_its_element": {"Y 4d": 0.45, "Ni 3d": 0.22, "Ir 5d": 0.16}}, "structure": {"cell": {"a": 4.789, "c": 23.509}, "sites": [["Y", "6c", 0, 0, 0.1255], ["Y", "6c", 0, 0, 0.3761], ["Ni", "3a", 0, 0, 0], ["Ir", "6c", 0, 0, 0.2511]], "relaxed_in": "r²SCAN", "starting_structure": "a calculated one from the Alexandria database"}, "ground_state": {"method": "r²SCAN", "program": "our DFT code", "energy_above_hull_meV_per_atom": 12, "magnetic_order": "none"}, "notes_on_the_results": {"notes": ["Within 1.5 eV of the Fermi level the density of states, per eV and atom and averaged over about 0.1 eV, is highest (1.89) at the lower end of that range. Within 1.5 eV of the Fermi level it is lowest (0.38) at −0.60 eV."]}, "run_times": {"this_property": ["Our DFT code, r²SCAN single point with density of states (7 atoms, 9×9×9 k-mesh, 16×16×16 k-mesh for the density of states): 22 s on 16 vCPUs (AMD EPYC)."]}}